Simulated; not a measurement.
{"formula": "NbVRh", "space_group": "Imma", "property": "orbital make-up of the electronic states", "method": {"name": "r²SCAN, with Löwdin's projections of the states", "program": "our DFT code", "known_error": "In our tests on 61 crystals, our DFT code and VASP agreed within 0.05 eV on a centre and 1 point on a share nine times in ten, but another choice of orbitals often changes a share by 10 to 60% of itself, and typically moves a centre by 0.1 eV, or by 0.3 for an early metal's d and 0.7 for a metal's p."}, "notes": ["Our DFT code projects the states on free atoms' orbitals, made orthogonal by Löwdin's method, and our own script averages over energy, so counts and shares are approximate.", "A shell's centre is the mean energy of the middle 80% of its filled states, over all its element's atoms, and its marks are the means around their 10% and 90% points. Its count includes its share of the bonds, so a formally empty shell has one too.", "Energies are from the Fermi level, and states are counted down to −12 eV, or −17 for Nb 4d and V 3d. A shell may have gaps between its marks, so its centre is a mean and needn't be a level. Weight in a distant band can pull a mark far out, and the centre too.", "Densities of states are of both spins, and are converged to about 5%, except beside narrow peaks and in dips. Those at the Fermi level are averaged over about 0.1 eV, so beside a steep edge they take in its tail.", "The rest of the states lies in shells that aren't named, such as most elements' outer s, or in no orbital, as between the atoms. Most metals' empty p shells aren't projected on, so their neighbours' counts and shares take in part of that weight."], "structure": {"cell": {"a": 4.916, "b": 5.258, "c": 7.02}, "sites": [["Nb", "4e", 0, 0.25, 0.6189], ["V", "4c", 0.25, 0.25, 0.25], ["Rh", "4a", 0, 0, 0]], "relaxed_in": "r²SCAN", "starting_structure": "a calculated one from the Alexandria database"}, "values": {"filled_shells": {"Nb 4d": {"electrons_per_atom": 4.2, "centre_eV": -2.11, "lower_mark_eV": -4.6, "upper_mark_eV": -0.3}, "V 3d": {"electrons_per_atom": 3.9, "centre_eV": -1.97, "lower_mark_eV": -4.5, "upper_mark_eV": -0.4}, "Rh 4d": {"electrons_per_atom": 8.2, "centre_eV": -3.62, "lower_mark_eV": -5.1, "upper_mark_eV": -1.5}}, "states_at_the_fermi_level_per_eV_per_atom": 0.95, "mean_states_per_eV_per_atom_in_ranges_from_the_fermi_level": {"−1.5 to 0 eV": 0.99, "−0.3 to 0 eV": 1.07, "0 to 0.3 eV": 1.15, "0 to 1.5 eV": 1.08}, "shares_at_the_fermi_level_percent": {"Nb 4d": 44, "V 3d": 33, "Rh 4d": 17, "the rest": 7}, "states_at_the_fermi_level_per_eV_per_atom_of_its_element": {"Nb 4d": 1.25, "V 3d": 0.93, "Rh 4d": 0.48}}, "ground_state": {"method": "r²SCAN", "program": "our DFT code", "energy_above_hull_meV_per_atom": 25, "magnetic_order": "none"}, "notes_on_the_results": {"notes": ["Within 1.5 eV of the Fermi level the density of states, per eV and atom and averaged over about 0.1 eV, is highest (1.41) at +1.35 eV. Within 1.5 eV of the Fermi level it is lowest (0.74) at +0.70 eV."]}, "run_times": {"this_property": ["Our DFT code, r²SCAN single point with density of states (6 atoms, 9×9×9 k-mesh, 16×16×16 k-mesh for the density of states): 17 s on 16 vCPUs (AMD EPYC)."]}}